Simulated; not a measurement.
{"formula": "AgHg2GaS4", "space_group": "I-42m", "property": "point defect", "of": {"defect": "N on S's site"}, "method": {"name": "r²SCAN supercell at one k-point, searched from several starting structures in PBEsol, corrected for its size, and set against HSE06's band edges", "program": "VASP 6.6.1, with our DFT code for the band edges and the permittivity, and pydefect 0.10.1 for the correction", "known_error": "Twenty-four acceptors' levels were 0.26 eV from measured ones on average, and mostly too deep; formation energies were 0.5 eV off for Schottky and Frenkel pairs, nearly all in halides, and a like calculation of neutral oxygen vacancies was 0.8 eV off."}, "notes": ["Charges from +3 to −1 were calculated, in a supercell of 48 atoms whose images lie 10.8 Å apart. There, at one mean-value k-point, away from Γ, VASP relaxed 16 defect structures with PBEsol, and then, with r²SCAN, the best at each charge that the defect held. A relaxation stops, often at its first step in the second functional, once it is predicted to gain under 4 meV more in the first or 8 meV in the second, and that gain is counted. One that runs out of steps may have up to 50 meV left. The size correction (after Kumagai and Oba) uses a static permittivity of 13.5 to 19.1 by axis, from our DFT code's perturbation theory with r²SCAN. That functional gives this crystal a direct gap of only 0.53 eV, so the permittivity is a rough one, from a coarse k-mesh that avoids the points of high symmetry.", "N₂ is taken as no richer than at 1000 K and 1 bar, and all else is at 0 K.", "The remaining notes are on the crystal's structure and ground state.", "r²SCAN puts Cu's and Ag's filled d levels too high, so such a compound's gap is typically 0.6 to 1.1 eV too narrow, and can close."], "caution": "Some of these results are doubtful; see the notes after them.", "values": {"host_band_gap_eV": 1.19, "stable_charges": null, "transition_levels": [{"charges": "+3/+2", "above_valence_band_eV": 0.07, "below_conduction_band_eV": 1.12}, {"charges": "+2/+1", "above_valence_band_eV": null, "below_conduction_band_eV": null}, {"charges": "+1/0", "above_valence_band_eV": null, "below_conduction_band_eV": null}, {"charges": "0/-1", "above_valence_band_eV": 0.5, "below_conduction_band_eV": 0.69}], "formation_energy_with_fermi_level_at_valence_band_top_eV": {"+3": 3.19, "+2": 3.26, "+1": null, "0": 3.78, "-1": 4.28}, "formation_energy_with_fermi_level_in_mid_gap_eV": null, "growth_for_these_energies": {"favours_the_defect": "most", "chemical_potentials_from_elements_at_0_K_eV": {"N": -1.03, "S": -0.48}, "in_equilibrium_with": ["the phases into which the crystal would decompose, in its place", "elemental Hg", "N₂ gas at 1000 K and 1 bar", "solid HgS from the Materials Project"]}, "unpaired_electrons": {"+3": 0, "+2": 1, "+1": 0, "0": 1, "-1": 0}, "capture_of_a_carrier": {"charge_before": 0, "captures": "electron", "zero_phonon_line_eV": 0.69, "relaxation_energy_eV": 0.19, "mean_phonon_energy_meV": null, "huang_rhys_factor": null, "classical_barrier_to_nonradiative_capture_eV": null, "emission_peak_if_radiative_eV": 0.5, "emission_width_at_300_K_eV": 0.23}}, "structure": {"cell": {"a": 5.841, "c": 11.124}, "sites": [["Ag", "2a", 0, 0, 0], ["Hg", "4d", 0, 0.5, 0.25], ["Ga", "2b", 0, 0, 0.5], ["S", "8i", 0.2304, 0.2304, 0.3856]], "relaxed_in": "r²SCAN", "starting_structure": "a calculated one, made by putting other elements into a structure from the Materials Project or the Crystallography Open Database and relaxing it with the learned potential PET-OMat"}, "ground_state": {"method": "r²SCAN", "program": "our DFT code", "energy_above_hull_meV_per_atom": 18, "magnetic_order": "none"}, "notes_on_the_results": {"notes": ["Aligned by the mean electrostatic potential, HSE06's valence-band top lies 0.43 eV below r²SCAN's, and its conduction-band bottom 0.24 eV above r²SCAN's, whose gap is 0.52 eV with the supercell's settings. These values leave out spin–orbit coupling, which hardly changes the ground state's gap. Unless it is said below, a deep level stays put while those edges move, so its depth changes by that edge's shift.", "At a charge of −1, it has 1 Ga at 1.89 Å, 2 Hg at 2.19 Å and 1 Ag at 2.27 Å, where S had 1 Ga at 2.29 Å, 1 Ag at 2.56 Å and 2 Hg at 2.56 Å. At a charge of 0, with one unpaired electron and 51% of the atoms' spin on one N and one Ag, it has 1 Ga at 1.91 Å, 2 Hg at 2.22 Å and 1 Ag at 2.26 Å, where S had 1 Ga at 2.29 Å, 1 Ag at 2.56 Å and 2 Hg at 2.56 Å. At a charge of +2, with one unpaired electron and 49% of the atoms' spin on one N and one S, it has 1 S at 1.70 Å, 1 Ga at 1.95 Å, 1 Hg at 2.26 Å and 1 Ag at 2.41 Å, where S had 1 Ga at 2.29 Å, 1 Ag at 2.56 Å and 2 Hg at 2.56 Å (of which 1 Hg is now 4.33 Å away), and lies 1.2 Å off the site, and one S atom has moved 1.0 Å towards the defect's site. At a charge of +3, it has 1 S at 1.67 Å, 1 Ga at 1.97 Å, 1 Ag at 2.34 Å and 1 Hg at 2.35 Å, where S had 1 Ga at 2.29 Å, 1 Ag at 2.56 Å and 2 Hg at 2.56 Å (of which 1 Hg is now 4.36 Å away), and lies 1.2 Å off the site, and one S atom has moved 1.0 Å towards the defect's site.", "These energies put the crystal 18 meV per atom above its competing phases of other formulas, which is within the functional's error, so it is taken as level with them, which narrows the chemical potentials' range or fixes them.", "At a charge of 0 the defect can capture an electron from the conduction-band bottom, which frees 0.69 eV. The atoms then move, by 2.7 amu^½ Å in mass-weighted distance, and give 0.19 eV to phonons, so the emission peaks at 0.50 eV. Of that relaxation, 0.12 eV is the correction for the cell's size, mostly for the ions' polarisation beyond it. The motion and its forces are only those within the cell. They relax too little within the cell for the phonons' energy to be told from noise, but by a classical estimate the band is 0.23 eV wide at half its height at 300 K. As it came, that energy is 27 meV, for a Huang–Rhys factor of 6.9, which is only for information. The two states' parabolas cross 0.33 eV up, which is the classical barrier to capture without light. Any error in HSE06's gap passes into these energies. With so little relaxation the barrier can't be told from noise either. In our tests in GaN, this method's emission peaks were 0.15 to 0.9 eV too low.", "That near the valence-band top, and at so high a charge, (+3/+2) may not lie in the gap at all, given the error of the correction for the cell's size.", "The closed shell at a charge of +1 came out unstable beside a stable open one, from whose structure it wasn't started. So a lower form or spin of it may have been missed, and its energy and levels aren't settled. That charge may be the lowest in mid-gap, so the energy there isn't settled.", "These numbers aren't settled, and are only for information. The charges that came out stable are +3, +2, 0 and −1. With the Fermi level at the valence-band top, the formation energy came out at 3.70 eV at a charge of +1. Counted from the valence-band top, the runs put the level (+2/0) at 0.26 eV. In mid-gap the formation energy came out at 3.69 eV.", "The level (+3/+2) lies inside r²SCAN's own valence band, and would leave the gap if it moved with that edge to HSE06's. Its structure at a charge of +1 isn't described here, and may differ by bonds that are broken or made. Only the nearest neighbours are listed, so longer bonds may be left out."]}, "run_times": {"this_property": ["Our DFT code, HSE06 single point with band energies (8 atoms, 75 k-points, bands at 1 k-point): 32 s on 16 vCPUs (AMD EPYC).", "Our DFT code, r²SCAN single point with band energies (8 atoms, 5×5×5 k-mesh, bands at 4 k-points): 8 s on 4 vCPUs (AMD EPYC).", "Our DFT code, r²SCAN DFPT permittivity and Born charges with their ground state (8 atoms, 75 k-points): 8.0 min on 4 vCPUs (AMD EPYC).", "Our DFT code, r²SCAN DFPT Γ-point phonons with their ground state (8 atoms, 75 k-points): 7.8 min on 16 vCPUs (AMD EPYC).", "pydefect, finite-size charge corrections, 24 runs: 2 to 3 s each on 4 vCPUs, summing to 53 s.", "Its runs, timed or not, include those on the perfect crystal, and any on an element, but not those behind its hull of competing phases."]}}